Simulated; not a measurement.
{"formula": "Rb3Fe(PO4)2", "space_group": "C2/m", "property": "effective masses", "method": {"name": "r²SCAN+U without spin–orbit coupling or phonons, as the bare bands' conductivity masses, averaged over each edge's carriers at 300 K", "program": "The DFT code and BoltzTraP2 26.3.1"}, "notes": ["A carrier's mass is the harmonic mean over directions.", "The distance to the next band is the least at one k-point, among the states within 0.1 eV of the edge.", "The masses are averaged over magnetic domains.", "The moments are held in their order, which a real crystal may have lost at 300 K. Another order, even of nearly the same energy, can halve or double a heavy mass.", "Values are capped at 50 mₑ. A heavier mass is only rough, and the interpolation's noise can make it far too light.", "These masses can depend strongly on the U, and with the same U two codes differed by a quarter in one of our tests. Real carriers in such a crystal may hop as small polarons, which are left out.", "The remaining notes are on the crystal's structure and ground state.", "In our tests on oxides, the gap in r²SCAN with a U missed measured ones by 0.5 eV on average, and was about as often too wide as too narrow.", "r²SCAN+U can choose the wrong magnetic order, or give one to a crystal that really has none."], "caution": "Some of these results are doubtful; see the notes after them.", "structure": {"cell": {"a": 9.325, "b": 5.446, "c": 8.044, "beta": 90.48}, "sites": [["Rb", "2a", 0, 0, 0], ["Rb", "4i", 0.3435, 0, 0.7641], ["Fe", "2c", 0, 0, 0.5], ["P", "4i", 0.3253, 0, 0.297], ["O", "4i", 0.1619, 0, 0.3342], ["O", "4i", 0.3425, 0, 0.1087], ["O", "8j", 0.1039, 0.2666, 0.6301]], "relaxed_in": "r²SCAN+U (U = 2.5 eV on Fe)", "starting_structure": "a calculated one, made by putting other elements into a structure from the Materials Project or the Crystallography Open Database and relaxing it with the learned potential PET-OMat"}, "values": {"electron_mass_mₑ": 8.6, "electron_masses_by_direction_mₑ": {"along a": 3.9, "along b": 11, "along c": "over 50"}, "electron_density_of_states_mass_mₑ": 11, "effective_density_of_conduction_states_at_300_K_per_cm3": 8.8e+20, "distance_to_the_next_conduction_band_of_its_spin_eV": 0.08, "hole_mass_mₑ": 5.6, "hole_masses_by_direction_mₑ": {"at 19° from the normal to the ab plane": 4.1, "along b": 5.2, "at 19° from a": 10}, "hole_density_of_states_mass_mₑ": 8.9, "effective_density_of_valence_states_at_300_K_per_cm3": 6.7e+20, "distance_to_the_next_valence_band_of_its_spin_eV": 0.0}, "ground_state": {"method": "r²SCAN+U", "program": "dft", "energy_above_hull_meV_per_atom": 0, "magnetic_order": "antiferromagnetic"}, "notes_on_the_results": {"notes": ["Electrons: 3.88 mₑ along a, 11.1 along b and 8600 along c, with a harmonic mean of 8.62. Their density-of-states mass, with all bands and valleys, is 10.7 mₑ. At the edge's own wavevector, the next band of its spin lies 0.09 eV higher. Among the states within 0.1 eV of the edge, that vertical distance falls to about 0.08 eV.", "The magnetic cell is twice as large as the crystal's primitive cell. That folds the bands, so the next band can be the same one, brought from another wavevector."], "on_the_method": {"known_error": "We have no test on magnets or on bands as narrow as its electrons' and holes', whose masses depend strongly on the functional and the U, and whose real carriers often hop as small polarons."}}, "run_times": {"this_property": ["r²SCAN+U single point with band energies, 5 runs (28 atoms, 96 k-points, spin-polarised): from 54 s (bands at 74 k-points) to 3.6 min (bands at 320 k-points) on 16 vCPUs, summing to 11 min.", "BoltzTraP2, band interpolation and Boltzmann transport (28 atoms, 20 bands, 601 irreducible k-points): 12 s on 4 vCPUs (Intel Xeon).", "Together these used 2.9 vCPU-hours."]}}